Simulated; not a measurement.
{"formula": "Th2FeB10", "space_group": "Pbam", "property": "surface energy and work function", "of": {"face": "(1 0 0)", "terminations": ["B, with Fe at 0.22 Å beneath it as cut", "B, with B at 0.12 Å and ThB2 at 0.45 Å beneath it as cut"]}, "method": {"name": "r²SCAN on a slab", "program": "dft", "known_error": "In our r²SCAN tests, work functions were 0.2 eV too low on average and up to 0.7 (37 faces of 16 crystals), and five elements' mean surface energies within 21% of measurement; compounds' are untested."}, "notes": ["The slab has no spin, so any moment that Fe would take up at the face is left out.", "The surface stress is rough: in our test on one face of a metal, it went from 0.8 to 1.9 N/m with the mesh and the thickness.", "The cut breaks 42.6 Th–B (2.86 to 3.08 Å), 10.7 B–B (1.68 to 1.76 Å), 6.4 Fe–B (2.12 to 2.14 Å), 4.3 Th–Fe (3.03 Å) and 4.3 Th–Th (3.77 to 3.89 Å) bonds per nm², for the two new faces together.", "The slab's two sides differ, so its energy and stress are their means, and any pair of numbers is in the order of the terminations.", "The slab is bare and stoichiometric. A learned potential (PET-OMat) chose its cut and starting positions, from which r²SCAN relaxed it, with its middle held. A reconstruction may have been missed, and no other thickness was tried.", "The values leave out spin–orbit coupling."], "values": {"mean_surface_energy_J_per_m2": 2.71, "work_function_eV": [4.88, 4.26], "mean_tensile_surface_stress_averaged_over_directions_N_per_m": 2.0, "outer_atoms_move_out_from_slab_middle_A": [{"B": -0.23}, {"B": -0.08}]}, "structure": {"cell": {"a": 5.625, "b": 11.232, "c": 4.18}, "sites": [["Th", "4g", 0.2108, 0.3695, 0], ["Fe", "2b", 0, 0, 0.5], ["B", "4h", 0.0391, 0.1873, 0.5], ["B", "4h", 0.1274, 0.5399, 0.5], ["B", "4h", 0.1485, 0.6969, 0.5], ["B", "8i", 0.2045, 0.1135, 0.2009]], "relaxed_in": "r²SCAN", "starting_structure": "a measured one from the Crystallography Open Database", "slab": {"atoms": 52, "thickness_A": 11.2, "surface_cell": {"a": 4.18, "b": 11.23, "gamma": 90.0}}}, "ground_state": {"method": "r²SCAN", "program": "dft", "energy_above_hull_meV_per_atom": 0, "magnetic_order": "none"}, "notes_on_the_results": {"notes": ["Another cut of this face gives 2.75 J/m², as the mean of its two sides."]}, "run_times": {"this_property": ["The learned potential PET-OMat, first guess at the structure, which DFT may not use (26 atoms): 11 s on 4 vCPUs (AMD EPYC).", "The learned potential PET-OMat, screening and relaxations of candidate slabs, 4 runs: from 54 s (at most 112 atoms, 1 face) to 4.8 min (at most 112 atoms, 12 faces) on 16 vCPUs, summing to 11 min.", "r²SCAN relaxation in a fixed cell, 4 runs (cell with vacuum): from 35 s (26 atoms, 63 k-points, 6 steps) to 5.7 min (104 atoms, 20 k-points, 7 steps) on 16 vCPUs (Intel Xeon), summing to 11 min.", "r²SCAN single point, 8 runs: from 21 s (26 atoms, 780 k-points) to 6.4 min (104 atoms, 35 k-points, cell with vacuum) on 16 vCPUs, summing to 13 min.", "Together these used 9.5 vCPU-hours.", "These runs were for 4 cuts of its faces together."]}}